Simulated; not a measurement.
{"formula": "TlBi3F10", "space_group": "Fm-3m", "property": "effective masses", "method": {"name": "r²SCAN without spin–orbit coupling or phonons, as the bare bands' conductivity masses, averaged over each edge's carriers at 300 K", "program": "The DFT code and BoltzTraP2 26.3.1", "known_error": "Without spin–orbit coupling, masses in compounds of Tl, Pb, Bi, Po or At can be far off, and in our tests on two lead chalcogenides were about four times the measured ones or more."}, "notes": ["The distance to the next band is the least at one k-point, among the states within 0.1 eV of the edge.", "Spin–orbit coupling on its heavy atoms can change the masses markedly.", "Spin–orbit coupling splits a degenerate valence top, and in our tests on nine cubic crystals made the holes' density-of-states mass 1.8 times lighter.", "Coordinates of k are in the reciprocal axes of the conventional cell.", "The remaining notes are on the crystal's structure and ground state.", "Without spin–orbit coupling, the gap in r²SCAN of a compound of Pb, Bi or Po can be far wider than the real one, as it is in PbTe and Bi₂Te₃.", "With spin–orbit coupling a gap in r²SCAN is usually too narrow, so it needn't be nearer the real one than the gap without."], "structure": {"cell": {"a": 12.036}, "sites": [["Tl", "8c", 0.25, 0.25, 0.25], ["Bi", "24e", 0.2588, 0, 0], ["F", "32f", 0.3862, 0.3862, 0.3862], ["F", "48h", 0, 0.1639, 0.1639]], "relaxed_in": "r²SCAN", "starting_structure": "a calculated one from the Materials Project"}, "values": {"electron_mass_mₑ": 0.97, "electron_density_of_states_mass_mₑ": 3.2, "effective_density_of_conduction_states_at_300_K_per_cm3": 1.4e+20, "conduction_bottom_at": "near k = (0.2, 0.2, 0.2)", "distance_to_the_next_conduction_band_eV": 0.0, "hole_mass_mₑ": 1.8, "hole_density_of_states_mass_mₑ": 2.8, "effective_density_of_valence_states_at_300_K_per_cm3": 1.2e+20, "valence_top_at": "Γ", "distance_to_the_next_valence_band_eV": 0.0}, "ground_state": {"method": "r²SCAN", "program": "dft", "energy_above_hull_meV_per_atom": 0, "magnetic_order": "none"}, "notes_on_the_results": {"notes": ["Two bands meet at the valence top, to within 5 meV."]}, "run_times": {"this_property": ["r²SCAN single point with band energies, 2 runs (28 atoms, 3×3×3 k-mesh): 11 s (bands at 1 k-point) and 15 s (bands at 10 k-points) on 4 vCPUs (Intel Xeon).", "r²SCAN single point with band energies, 5 runs (28 atoms, 3×3×3 k-mesh): from 13 s (bands at 94 k-points) to 71 s (bands at 320 k-points) on 16 vCPUs, summing to 3.4 min.", "BoltzTraP2, band interpolation and Boltzmann transport (28 atoms, 10 bands, 185 irreducible k-points): 5 s on 4 vCPUs (AMD EPYC).", "Together these used 57 vCPU-minutes."]}}